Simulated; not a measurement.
{"step": "Si• + H₂ → Si–H + H", "site": "a dangling bond on Si, backed by three Si", "place": "0.7 Å into the Si from interface 2, Si(001) under SiO₂", "stack": "SiO₂ on Si(001)", "series": ["the step X• + H₂ → X–H + H (X is the site's own atom), at the dangling bonds in a stack of SiO₂ on Si(001)"], "model": "The clean cell has 258 atoms and is 12.2 × 12.2 Å in the plane. It repeats 18 Å of Si and 12 Å of amorphous SiO₂, with no vacuum. In the plane the Si has r²SCAN's lattice constant (a = 5.444 Å). The film is one small, fully bonded network of about 2.3 g/cm³, which stands in for the glass. The channel's atoms with one, two and three bonds to O number 2, 6 and 2 at interface 1, and 4, 5 and 2 at interface 2. The cell is one of 48 networks that were annealed by switching bonds under a model of springs, with six H atoms on chosen sorts of site. The learned potential PET-MAD relaxed the lowest, and r²SCAN chose among eight for a low energy, a clean gap, a small field in the channel and a usual density. The cell was aged until 47 anneals and pushes with PET-MAD proposed nothing that r²SCAN put 0.01 eV lower. r²SCAN then relaxed its atoms and its period. A real interface has many local structures, and this is only one.", "method": "Plane-wave PAW DFT in our DFT code, with waves that fade out about a cutoff of 510 eV and end at 561, the one k-point (¼, ¼, ¼) and 0.01 eV of Gaussian smearing. A model of springs sketched routes for this step, with its possible partners and the sides from which they meet. PET-MAD and another learned potential followed those, and proposed 3 routes. The meta-GGA r²SCAN took a single point at each one's top, and relaxed the ends of each, with all atoms free in a fixed lattice. It ran a climbing-image nudged elastic band of five inner images on 3 of them, and the one with about the lowest top is given, with a preference for the named bonds and for low ends. The screened hybrid HSE06 then relaxed that route's ends and band again. The values in the double range-separated hybrid HISS and the long-range corrected hybrid LC-ωPBE are single points on HSE06's structures. The values in r²SCAN+rVV10 and the GGA RPBE are single points on r²SCAN's structures. The periodic images of each stage's fitted dipole are removed by this study's own model of layered dielectrics. Every functional's start, top and end were solved with a search for lower electronic states. This is one step at one site of one model, and another mechanism can be lower. The energies have no vibrations, tunnelling or temperature.", "known_errors": "Against 10 measured activation energies of H₂'s reaction with dangling bonds and of the H's loss, with zero-point terms, HSE06 was 0.35 eV off on average (16% of their size). That missed our marks, but beat predicting no change between like cases. The others' mean misses were: HISS 0.36 eV (17%), r²SCAN 0.39 eV (18%). At the Si and Ge of a channel, its barriers counted from H₂ in the gas were on average 0.33 eV too low (21%), and its energies to free an H atom 0.48 eV too high (18%). Some of the measured barriers count from H₂ dissolved in the oxide, which could move that first error by 0.1 eV (6%) either way. Those are all in Si, SiGe, SiC or SiO₂, and no other material's, passivant's or step's energy was checked. In 162 cases drawn at random, a wider search from another seed found a top over 0.1 eV lower in r²SCAN for 11, by up to 1.05 eV (65% of its barrier). In 124 cases, VASP's r²SCAN barrier on the same structures differed by 0.01 eV on average (0.9%). A site alone was relaxed once from the clean stack's structure, with no search for lower forms. ", "notes": ["In HSE06 and r²SCAN the H that is given off ends bonded to Si9, and not as a free atom.", "In HSE06 and r²SCAN the program warned that an end may lie above its minimum, which would make the barrier from it too low.", "In HSE06 the path passes a well of at least 0.45 eV, so it is more than one step, and only one of its tops was climbed.", "In HSE06 the path dips at least 0.15 eV under its end on that side of the top, so the barrier from that dip is higher.", "In r²SCAN the path passes a well of at least 0.29 eV, so it is more than one step, and only one of its tops was climbed."], "conventions": "The reaction energy is the end's less the start's. Each is this route's own local minimum, with the reactants or the products side by side, and their lowest form can lie well under it. Atoms keep their numbers in the clean stack, but for added ones and the site's own H, which follow those, and z runs across the layers. Each near atom is given in one periodic image, so a bond may cross the cell's edge. An IAO charge is an atom's charge in our DFT code's intrinsic atomic orbitals.", "bonds_in_HSE06": {"broken": ["H259–H260"], "formed": ["Si1–H259", "Si9–H260"]}, "barrier_eV": {"HSE06": 1.18, "HISS": 1.15, "LC-ωPBE": 1.11, "r²SCAN": 1.19, "r²SCAN+rVV10": 1.18, "RPBE": 1.34}, "reverse_barrier_eV": {"HSE06": 1.06, "HISS": 1.01, "LC-ωPBE": 0.96, "r²SCAN": 1.09, "r²SCAN+rVV10": 1.07, "RPBE": 1.11}, "reaction_energy_eV": {"HSE06": 0.12, "HISS": 0.13, "LC-ωPBE": 0.15, "r²SCAN": 0.1, "r²SCAN+rVV10": 0.11, "RPBE": 0.24}, "eV over the neutral dangling bond alone and H₂ in the gas": {"start": {"HSE06": 0.04, "HISS": 0.02, "LC-ωPBE": 0.05, "r²SCAN": -0.01, "r²SCAN+rVV10": -0.1, "RPBE": 0.19}, "top": {"HSE06": 1.22, "HISS": 1.17, "LC-ωPBE": 1.16, "r²SCAN": 1.18, "r²SCAN+rVV10": 1.08, "RPBE": 1.53}, "end": {"HSE06": 0.16, "HISS": 0.15, "LC-ωPBE": 0.2, "r²SCAN": 0.09, "r²SCAN+rVV10": 0.01, "RPBE": 0.42}}, "eV over the neutral passivated site alone and a free H atom": {"start": {"HSE06": -1.08, "HISS": -1.02, "LC-ωPBE": -0.94, "r²SCAN": -1.26, "r²SCAN+rVV10": -1.32, "RPBE": -1.17}, "top": {"HSE06": 0.1, "HISS": 0.12, "LC-ωPBE": 0.17, "r²SCAN": -0.07, "r²SCAN+rVV10": -0.14, "RPBE": 0.17}, "end": {"HSE06": -0.96, "HISS": -0.89, "LC-ωPBE": -0.78, "r²SCAN": -1.15, "r²SCAN+rVV10": -1.21, "RPBE": -0.94}}, "reaction_energy_between_the_separated_parts_eV": {"HSE06": 1.12, "HISS": 1.04, "LC-ωPBE": 0.98, "r²SCAN": 1.25, "r²SCAN+rVV10": 1.22, "RPBE": 1.36}, "agreement_of_the_functionals": {"spread_of_the_barrier": "0.23 eV, or 19% of HSE06's barrier", "all_give_the_reaction_energy_one_sign": true}, "paths": {"HSE06": {"distance_along_it_angstrom": [0.0, 2.47, 4.56, 6.12, 7.82, 9.66, 11.47], "uncorrected_energy_eV": [0.0, 1.18, 1.15, 0.12, 0.57, -0.02, 0.12], "lengths_angstrom": {"Si1–H259": [3.64, 1.52, 1.48, 1.48, 1.48, 1.48, 1.48], "Si9–H260": [3.54, 3.75, 3.12, 2.89, 1.58, 1.49, 1.51], "H259–H260": [0.74, 1.51, 2.53, 2.35, 2.29, 2.11, 2.69]}}, "r²SCAN": {"distance_along_it_angstrom": [0.0, 2.54, 4.61, 6.1, 7.88, 9.65, 11.34], "uncorrected_energy_eV": [0.0, 1.19, 0.79, 0.41, 0.12, 0.42, 0.1], "lengths_angstrom": {"Si1–H259": [3.65, 1.5, 1.47, 1.48, 1.48, 1.48, 1.48], "Si9–H260": [3.49, 3.73, 2.61, 1.53, 1.51, 2.71, 1.51], "H259–H260": [0.74, 1.75, 2.12, 2.29, 2.52, 2.25, 2.7]}}}, "hydrogen's_vibrations_in_r²SCAN": {"moving_atoms_with_all_others_held": ["H259", "H260"], "harmonic_modes_per_cm": {"start": [142, 181, 215, 283, 303, 4386], "top": ["268i", 135, 274, 527, 602, 2002], "end": [561, 625, 648, 806, 2029, 2190], "H₂ in the gas": [4437]}, "zero_point_energy_to_add_eV": {"barrier": {"H": -0.122, "D": -0.086}, "top_over_H₂_in_the_gas": {"H": -0.06, "D": -0.04}, "reverse_barrier": {"H": -0.206, "D": -0.146}, "reaction_energy": {"H": 0.084, "D": 0.059}}}, "rates": {"about": "Estimates as (kT/h) exp(−barrier/kT), with any zero-point term above, and with no entropy or tunnelling. They are for atoms that already lie as at that end, so the supply of a reactant isn't in them. A barrier under 0.15 eV has none, nor has a path with no top between its ends, or an end that is held or that lies over a dip. The isotope ratio is from the harmonic partition functions of the modes above. An error of 0.1 eV is a factor of 18 at 125 °C, and of 6 at 400 °C.", "forward at 125 °C": {"log10_per_second": {"HSE06": -0.5, "HISS": -0.1, "LC-ωPBE": 0.4, "r²SCAN": -0.6, "r²SCAN+rVV10": -0.5, "RPBE": -2.5}, "spread_in_decades": 2.9, "rate_over_that_with_D_for_every_moving_H": 4.4}, "forward at 400 °C": {"log10_per_second": {"HSE06": 5.2, "HISS": 5.5, "LC-ωPBE": 5.7, "r²SCAN": 5.2, "r²SCAN+rVV10": 5.2, "RPBE": 4.0}, "spread_in_decades": 1.7, "rate_over_that_with_D_for_every_moving_H": 2.8}, "reverse at 125 °C": {"log10_per_second": {"r²SCAN": 1.7, "r²SCAN+rVV10": 2.0, "RPBE": 1.5}, "spread_in_decades": 0.5, "rate_over_that_with_D_for_every_moving_H": 4.2}, "reverse at 400 °C": {"log10_per_second": {"r²SCAN": 6.5, "r²SCAN+rVV10": 6.7, "RPBE": 6.4}, "spread_in_decades": 0.3, "rate_over_that_with_D_for_every_moving_H": 2.3}}, "electrons_in_HSE06": {"gap of Si, eV": 1.13, "start": {"iao_charges": {"H259": 0.01, "H260": -0.01, "Si1": -0.03}, "hirshfeld_spins": {"Si1": 0.56}, "localised orbitals over the valence edge of Si": [{"eV": -0.35, "spin": "up", "filling": 1.0, "largest_shares": {"Si1": 0.23, "Si13": 0.04}}, {"eV": 1.14, "spin": "down", "filling": 0.0, "largest_shares": {"Si1": 0.36, "Si9": 0.06}}]}, "top": {"iao_charges": {"H259": -0.07, "H260": -0.01, "Si1": 0.08}, "hirshfeld_spins": {"H260": 0.7}}, "end": {"iao_charges": {"H259": -0.07, "H260": -0.13, "Si1": 0.1}, "hirshfeld_spins": {"Si19": 0.26, "Si9": 0.12, "Si1": 0.11, "Si18": 0.06}, "localised orbitals over the valence edge of Si": [{"eV": -0.1, "spin": "up", "filling": 1.0, "largest_shares": {"Si19": 0.17, "Si9": 0.09, "Si1": 0.08, "H260": 0.06}}, {"eV": 0.92, "spin": "down", "filling": 0.0, "largest_shares": {"Si19": 0.22, "Si9": 0.1, "Si1": 0.1, "Si18": 0.06}}]}}, "ends_in_HSE06": {"start": [{"atom": "H259", "bonds_angstrom": {"H260": 0.745}}, {"atom": "H260", "bonds_angstrom": {"H259": 0.745}}, {"atom": "Si1", "bonds_angstrom": {"Si11": 2.315, "Si13": 2.343, "Si9": 2.431}, "bond_angles_degrees": [103.0, 105.7, 113.8]}], "end": [{"atom": "H259", "bonds_angstrom": {"Si1": 1.483}}, {"atom": "H260", "bonds_angstrom": {"Si9": 1.508}}, {"atom": "Si1", "bonds_angstrom": {"H259": 1.483, "Si13": 2.315, "Si11": 2.334, "Si9": 2.471}, "bond_angles_degrees": [101.5, 103.4, 104.9, 108.9, 115.7, 121.2]}]}, "near_atoms_in_HSE06_angstrom": {"start": {"H260": [-0.44, -0.31, -0.11], "H259": [-0.55, -0.89, -0.57], "O227": [2.64, -0.79, -0.05], "Si1": [0.36, -0.31, 2.9], "O190": [2.3, 1.87, -0.13], "O206": [-2.55, 1.57, 0.04], "O214": [0.83, 0.0, -3.02], "O233": [1.23, -3.03, -1.11], "Si171": [2.46, -2.41, -0.23], "Si173": [3.39, 0.67, 0.11], "O188": [-2.7, -1.51, 1.66], "O184": [-1.0, 3.1, 1.63], "O244": [-1.15, -1.81, -2.99], "Si161": [-3.51, 0.75, -0.97], "Si9": [-2.0, -0.9, 3.02], "O248": [-2.87, 0.79, -2.44], "O187": [-3.79, -0.77, -0.51], "Si144": [-2.53, 2.84, 1.09], "Si146": [-0.26, -0.82, -3.89], "O234": [2.2, -3.14, 1.2], "Si174": [-3.96, -1.81, 0.71], "Si11": [0.56, 1.67, 4.09], "Si13": [1.76, -1.77, 4.08], "O228": [-2.19, -3.87, -1.82], "Si18": [-3.13, 0.78, 4.15], "Si6": [-4.09, 2.43, 2.79], "Si29": [-1.3, 1.36, 5.49], "Si30": [0.03, -2.42, 5.55]}, "top, those over 0.1 Å from the start": {"H260": [0.0, 0.0, 0.0], "H259": [0.6, -0.08, 1.38]}, "end, those over 0.1 Å from the start": {"H260": [-1.77, 0.34, 1.69], "H259": [0.87, -0.11, 1.52], "Si1": [0.46, -0.35, 2.92], "O206": [-2.53, 1.74, -0.09], "O188": [-2.86, -1.83, 1.87], "Si9": [-1.98, -0.72, 2.75], "O187": [-3.62, -0.72, -0.33]}}, "other_routes_in_r²SCAN": ["Its top lies 0.00 eV over the given one's, and in it Si1–Si11 also breaks.", "Its top lies 0.00 eV over the given one's."], "run_times": ["r²SCAN relaxation in our DFT code (258 atoms): 66 s on 16 vCPUs (AMD EPYC).", "r²SCAN single point with a search for lower states in our DFT code, 5 runs (257 to 259 atoms): 119 to 221 s each on 16 vCPUs (AMD EPYC, Intel Xeon).", "sketches of the reaction's routes from a model of springs: 3 s on 2 vCPUs (AMD EPYC).", "searches for saddles and their ends with a learned potential, and not DFT (259 atoms): 22 s on one shared H100.", "r²SCAN single point in our DFT code, 3 runs (259 atoms): 76 to 81 s each on 16 vCPUs (AMD EPYC).", "r²SCAN relaxation of a reaction's end in our DFT code, 7 runs (257 to 259 atoms): 118 to 276 s each on 16 vCPUs (AMD EPYC).", "search of the reaction's routes with the learned potential PET-MAD (259 atoms): 813 s on 16 vCPUs (Intel Xeon).", "r²SCAN elastic band in our DFT code, 3 runs (259 atoms): 1,015 to 2,229 s each on 32 vCPUs (AMD EPYC).", "HSE06 relaxation in our DFT code (258 atoms): 20 s on one H100.", "HSE06 single point with a search for lower states in our DFT code, 4 runs (257 to 259 atoms): 31 to 44 s each on one H200.", "HSE06 relaxation of a reaction's end in our DFT code (259 atoms): 33 s on one H100.", "HSE06 relaxation of a reaction's end in our DFT code, 2 runs (257 to 259 atoms): 19 to 24 s each on one H200.", "HSE06 elastic band in our DFT code (259 atoms): 333 s on one H200.", "HSE06 single point with a search for lower states in our DFT code (259 atoms): 47 s on one H100.", "HISS single point with a search for lower states in our DFT code, 4 runs (258 to 259 atoms): 48 to 60 s each on one H200.", "HISS single point with a search for lower states in our DFT code (257 atoms): 80 s on one H100.", "RPBE single point with a search for lower states in our DFT code, 5 runs (257 to 259 atoms): 65 to 201 s each on 16 vCPUs (AMD EPYC).", "r²SCAN+rVV10 single point with a search for lower states in our DFT code, 5 runs (257 to 259 atoms): 100 to 212 s each on 16 vCPUs (AMD EPYC).", "LC-ωPBE single point with a search for lower states in our DFT code, 5 runs (257 to 259 atoms): 83 to 118 s each on one H200.", "r²SCAN displacements of hydrogen in our DFT code, 3 runs (259 atoms): 431 to 547 s each on 16 vCPUs (AMD EPYC)."]}